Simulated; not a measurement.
{"formula": "BiIn3S6", "space_group": "P2_1/m", "property": "relaxed structure and formation energy", "method": {"name": "r²SCAN+rVV10", "program": "dft", "known_error": "On compounds with a large volume per atom in our tests, it missed measured formation enthalpies by 0.06 eV per atom and volumes by 1.7% on average. Its competing phases and elements may have used any of our builds. Put on one zero, their energies agreed within 0.13 meV per atom in nine of ten, but about one magnetic run in fifty ended in another state."}, "notes": ["The values with spin–orbit coupling rest on a further run, with no atom moved. All the others leave it out. In our tests on four compounds of Pb, formation energies lay 0.12 eV per atom below measured enthalpies on average without the coupling, and 0.03 below with it.", "The hull is built from a list of measured and predicted phases of these elements, in the same method. Most of those were relaxed by a learned potential and then loosely by DFT, which in a few left the potential's cell as it was.", "Without spin–orbit coupling, which lowers free atoms of Tl, Pb, Bi and Po, the cohesive energy is too high.", "A label such as In1 counts that element's sites, in the structure's order.", "The formation energy is relative to rhombohedral Bi, fcc In and orthorhombic S₈.", "Our list of phases has no other structure of this formula, so none was compared.", "Without spin–orbit coupling, the gap in r²SCAN+rVV10 of a compound of Pb, Bi or Po can be far wider than the real one, as it is in PbTe and Bi₂Te₃.", "With spin–orbit coupling a gap in r²SCAN+rVV10 is usually too narrow, so it needn't be nearer the real one than the gap without."], "structure": {"cell": {"a": 10.711, "b": 3.869, "c": 12.47, "beta": 116.81}, "sites": [["Bi", "2e", 0.1004, 0.25, 0.4104], ["In", "2e", 0.2775, 0.25, 0.7884], ["In", "2e", 0.4703, 0.25, 0.3624], ["In", "2e", 0.8807, 0.25, 0.0341], ["S", "2e", 0.0267, 0.25, 0.763], ["S", "2e", 0.1518, 0.25, 0.1072], ["S", "2e", 0.4869, 0.25, 0.7484], ["S", "2e", 0.6606, 0.25, 0.5795], ["S", "2e", 0.664, 0.25, 0.0651], ["S", "2e", 0.8494, 0.25, 0.4053]], "relaxed_in": "r²SCAN+rVV10", "before_relaxation": {"source": "a calculated one from the Alexandria database", "space_group": "P2_1/m", "cell": {"a": 10.886, "b": 3.906, "c": 12.94, "beta": 112.81}, "sites": [["Bi", "2e", 0.0982, 0.25, 0.4086], ["In", "2e", 0.2559, 0.25, 0.7707], ["In", "2e", 0.492, 0.25, 0.3758], ["In", "2e", 0.8865, 0.25, 0.0365], ["S", "2e", 0.0118, 0.25, 0.7513], ["S", "2e", 0.1431, 0.25, 0.0966], ["S", "2e", 0.4716, 0.25, 0.7388], ["S", "2e", 0.6553, 0.25, 0.5791], ["S", "2e", 0.6871, 0.25, 0.0882], ["S", "2e", 0.8558, 0.25, 0.4128]]}}, "values": {"formation_energy_eV_per_atom": -0.673, "energy_above_hull_meV_per_atom": 25, "cohesive_energy_eV_per_atom": 3.57, "band_gap_eV": 1.88, "gap_is_direct": false, "least_direct_gap_eV": 1.92, "density_g_per_cm3": 5.37, "volume_Å3_per_atom": 23.06, "magnetic_order": "none", "formation_energy_with_spin_orbit_eV_per_atom": -0.639, "band_gap_with_spin_orbit_eV": 1.56, "least_direct_gap_with_spin_orbit_eV": 1.61, "dimensions_of_bonding": 3, "is_polar": false, "nearest_neighbours_Å": {"In–S": 2.51, "Bi–S": 2.66}, "neighbours": {"Bi": "7 S at 2.66 to 3.16 Å", "In1": "6 S (4 at 2.51 to 2.56 and 2 at 2.91 Å)", "In2": "5 S (2 at 2.54, 1 at 2.55 and 2 at 2.67 Å) [InS₅ square pyramid]", "In3": "6 S (4 at 2.52 to 2.62 and 2 at 2.98 Å)", "S1": "3 In (1 at 2.56 and 2 at 2.98 Å) and 2 Bi at 2.76 Å", "S2": "3 In (2 at 2.53 and 1 at 2.62 Å)", "S3 and S5": "3 In at 2.51 to 2.54 Å", "S4": "3 In (1 at 2.55 and 2 at 2.67 Å) and 2 Bi at 3.16 Å", "S6": "3 Bi (1 at 2.66 and 2 at 2.86 Å) and 2 In at 2.91 Å"}, "shortest_distances_of_other_pairs_Å": {"In–In": 3.6, "Bi–Bi": 3.87}, "lowest_mixture_of_other_formulas": [{"formula": "In2S3", "space_group": "I4_1/amd", "share_of_atoms": 0.5, "formation_energy_eV_per_atom": -0.772, "structure_is_from": "the Materials Project"}, {"formula": "BiInS3", "space_group": "Pnma", "share_of_atoms": 0.5, "formation_energy_eV_per_atom": -0.623, "structure_is_by_analogy": true}], "energy_above_that_mixture_meV_per_atom": 25}, "notes_on_the_results": {"notes": ["DFT reaches this structure both by itself and after a learned potential has taken the relaxation's first steps. No distortion of lower symmetry was looked for, except any that an order of spins or orbitals brings, so the crystal may be unstable against one.", "Through its 7 S, Bi shares faces with 2 Bi, edges with 2 Bi and 5 In, and corners with 8 In. Through its 6 S, In1 shares edges with 3 Bi and 4 In, and corners with 2 Bi and 2 In (In–S–In 120°). Through its 5 S, In2 shares edges with 1 Bi and 4 In, and corners with 4 Bi and 2 In (In–S–In 120°). Through its 6 S, In3 shares edges with 1 Bi and 6 In, and corners with 2 Bi.", "No moments survive from a start with parallel spins.", "The band gap is indirect, from a point near k = (0, 0.05, 0) to a point near k = (0.27, 0, −0.11). At their nearest, the two edges' k-points lie 0.18 Å⁻¹ apart. The least direct gap lies at a point near k = (0.23, 0, −0.13). Here k is in the reciprocal axes of the conventional cell."]}, "run_times": {"relaxation_and_ground_state": ["The learned potential PET-MAD, first guess at the structure, which DFT may not use (20 atoms): 12 s on 4 vCPUs (Intel Xeon).", "r²SCAN+rVV10 single point, 3 runs (20 atoms): from 7 s (18 k-points, spin-polarised) to 9 s (84 k-points) on 16 vCPUs (AMD EPYC), summing to 25 s.", "r²SCAN+rVV10 single point (20 atoms, 15 k-points): 9 s on 4 vCPUs (AMD EPYC).", "r²SCAN+rVV10 relaxation, 3 runs (20 atoms): from 6 s (15 k-points, 2 steps) to 12 s (15 k-points, 9 steps) on 16 vCPUs (AMD EPYC), summing to 30 s.", "r²SCAN+rVV10 single point with band energies, 3 runs (20 atoms, 18 k-points): from 9 s (bands at 48 k-points) to 12 s (bands at 72 k-points) on 16 vCPUs (AMD EPYC), summing to 30 s.", "r²SCAN+rVV10+SOC single point with band energies, 2 runs (20 atoms, 15 k-points): 15 s (bands at 16 k-points) and 18 s (with a search for the band edges over many further k-points) on 16 vCPUs (AMD EPYC).", "Together these used 33 vCPU-minutes."]}}